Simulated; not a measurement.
{"what": "The least recoil energy that knocks O off a surface, as in sputtering and in the ion step of plasma atomic layer etching", "surface": "bare Cu(111), then modified (added O: 1 in the cell, or 1.5 per nm²)", "kick": "It's given to the O atom, along the outward normal.", "series": "Other records change the material, its ending, the modifier, its coverage, the kicked atoms or the angle.", "method": "Born–Oppenheimer molecular dynamics in plane-wave PAW DFT, with r²SCAN in VASP, a cutoff of 400 eV and no dipole correction. It has a shifted 2×2 mesh, Gaussian smearing of 0.2 eV, whose free energy it follows, and the PAW files Cu and O.", "search": "The kicked atoms are given one common velocity, and the rest start still, at 0 K. Velocity Verlet moves them on VASP's forces, with no thermostat and a time step that keeps each move under about 0.1 Å. As bonds stretch, the electrons are solved again from spin-polarised starts, and a lower state is taken. A trial near the threshold then goes back to about where that state became the lower. The energy that it still gains is added to the outward motion of the kicked atoms and their ligands. A trial ends once the leading atom has turned back, or has come clear, with whatever it carries, by 2.5 Å more than the covalent radii's sum and at least 4 Å, or by 0.8 Å less once it's over the whole slab and pulled by under 0.2 eV/Å. One that does neither in 1.6 ps or 700 steps, or that nears the slab's next image, counts as not leaving. One that is clear counts as leaving if it has energy to spare. That is its kinetic energy along the normal, less the binding that remains and the numerical drift of the total energy, of which a hot molecule, or one with atoms that weren't kicked, is charged only its rise's share. The binding comes from the slab and the fragment calculated apart, each neutral and as it stands. Kicks are tried until one that takes it off and one that doesn't lie within 6%. That assumes that a stronger kick never does less, which can fail where the atom runs into others or can take them with it. Where that seemed likely, a weaker kick was tried too.", "limits": "This is one site and one direction, and counts only the first flight. What leaves is taken to be neutral, and the electrons stay in their lowest state that was found. Their total spin is free to change, which a real flight may be too quick for, and would then cost more. There are no vibrations, which would spread the threshold, and no spin–orbit coupling, which would lower it for a heavy open-shell atom. It isn't the ion energy at which sputtering begins, since an ion passes on only part of its energy, and that has to be turned outwards.", "check_against_measurements": "Three thresholds in r²SCAN were checked against electron-beam damage. A threshold's largest part is the energy to free an atom, which was checked by 24 elements' cohesive energies, without zero-point or spin–orbit terms. In r²SCAN those are a mean of 0.36 eV (6%) off, and the differences between elements 0.51 eV (25%), of which 94% have the right sign. The three thresholds meet the marks that were set beforehand, but those differences miss theirs, of 20%, so a comparison between elemental solids is rough. Its bonds to other elements weren't checked.", "slab": "Cu₆₀O, over 66 Å². The slab was cut from the bulk crystal, with 5 atomic layers. The lowest 2 are held at the bulk's places. The modified layer is the lowest, in r²SCAN+rVV10 in our DFT code, of those that learned potentials proposed after 6,009 trial structures. A plasma leaves a layer that is less ordered, and often thicker. Its lattice is r²SCAN+rVV10's, from our DFT code. Its free atoms were relaxed in r²SCAN in VASP, to a largest force of 0.02 eV/Å.", "threshold_in_r²SCAN": {"eV": 4.89, "between_eV": [4.758, 5.02], "found": "as the middle of those two kicks, to within 2.7%", "the_O_leaves_just_above_it_as": "O", "ratio_to_the_frozen_removal_energy": 1.04}, "the_kicked_atoms": {"about": "In r²SCAN, before the kick. Bonds are judged by distance, up to 1.25 times the covalent radii's sum, but none is counted between a compound's cations, and only one for an H on a non-metal. Bader's charges scatter by about 0.1 e between like atoms.", "kicked_mass_Da": 16.0, "depth_of_the_O_under_the_highest_atom_Å": 0.0, "bonds_to_the_rest_Å": {"O–Cu": [1.88, 1.88, 1.88]}, "Bader_charges_e": {"the_kicked_O": -0.99, "mean_of_the_atoms_that_hold_it": {"Cu": 0.25}}}, "frozen_removal_energy": {"about": "The energy to take the kicked atoms far away with every atom frozen, theirs and the slab's, as single points on the r²SCAN structure. The slab and the free atoms are each neutral, and each the lowest that a few starting spins led to. The other methods start from r²SCAN's electronic states, and only rVV10 has long-range dispersion. Nothing relaxes, so it's more than a desorption energy.", "eV": {"r²SCAN": 4.7, "r²SCAN+rVV10": 4.82, "PBEsol": 5.28, "RPBE": 4.19}, "the_methods": "agree that it costs energy", "spread_eV": 1.09, "spread_%_of_r²SCAN's": 23.2, "moments_in_r²SCAN_μB": {"free O": 2, "the slab that is left": 0.0}}, "trials_in_r²SCAN": [{"kick_eV": 4.758, "outcome": "the O turned back", "after_fs": 116, "steps_calculated": 46, "highest_rise_Å": 2.23, "drift_of_the_total_energy_%_of_the_kick": -7.0}, {"kick_eV": 5.02, "outcome": "O leaves", "after_fs": 78, "steps_calculated": 41, "highest_rise_Å": 2.59, "binding_that_remains_eV": 0.23, "spare_eV": 0.1, "drift_of_the_total_energy_%_of_the_kick": -3.0}, {"kick_eV": 6.88, "outcome": "O leaves", "after_fs": 47, "steps_calculated": 33, "highest_rise_Å": 2.94, "kinetic_energy_along_the_normal_eV": 2.19, "binding_that_remains_eV": 0.18, "spare_eV": 2.07, "drift_of_the_total_energy_%_of_the_kick": -0.9}], "the_slowest_flight_that_left": {"about": "In r²SCAN, after the kick of 5.02 eV. The rise, the kinetic energy and the pull are along the normal, for the centre of mass of the kicked atoms with any ligands that hung on them, less any that have broken away. Their moment is that within the PAW spheres, which hold only part of it.", "columns": ["fs", "rise_Å", "kinetic_energy_eV", "the_cell's_potential_energy_eV", "pull_back_eV_per_Å", "moment_μB"], "rows": [[7.23, 0.53, 3.75, 1.24, 3.85, 0.0], [16.52, 1.06, 1.8, 3.13, 2.77, 0.86], [30.03, 1.58, 0.88, 3.84, 1.22, 1.16], [47.73, 2.06, 0.43, 4.29, 0.71, 1.33], [71.73, 2.5, 0.19, 4.67, 0.22, 1.38]], "hardest_pull_eV_per_Å": 4.06, "at_a_rise_of_Å": 0.71, "as_O_comes_clear": {"angle_from_the_normal_deg": 3, "kinetic_energy_of_its_sideways_motion_eV": 0.0, "kinetic_energy_of_the_slab_eV": 0.05, "largest_move_of_an_atom_of_the_slab_Å": 0.23}}, "least_energy_of_a_particle_that_could_give_the_kick": {"about": "By the kinematics of one elastic head-on collision, from the r²SCAN threshold. They hold only for one direct hit from behind the atom, as by an electron that has crossed a thin foil, and aren't thresholds for a plasma's ions.", "an_ion_eV": {"He": 7.64, "Ne": 4.96, "Ar": 5.99, "Kr": 9.08, "Xe": 12.6}, "an_electron_keV": 34.5}, "tests_of_the_method": {"The frozen removal energy in r²SCAN on a shifted 4×4 mesh": {"eV": 4.7, "difference_eV": 0.0, "difference_%": -0.1}}, "structure": {"about": "In Å, with atoms counted from 0.", "cell": [[8.721, 0.0, 0.0], [-4.36, 7.553, 0.0], [0.0, 0.0, 23.3]], "symbols": ["Cu", "Cu", "Cu", "Cu", "Cu", "Cu", "Cu", "Cu", "Cu", "Cu", "Cu", "Cu", "Cu", "Cu", "Cu", "Cu", "Cu", "Cu", "Cu", "Cu", "Cu", "Cu", "Cu", "Cu", "Cu", "Cu", "Cu", "Cu", "Cu", "Cu", "Cu", "Cu", "Cu", "Cu", "Cu", "Cu", "Cu", "Cu", "Cu", "Cu", "Cu", "Cu", "Cu", "Cu", "Cu", "Cu", "Cu", "Cu", "Cu", "Cu", "Cu", "Cu", "Cu", "Cu", "Cu", "Cu", "Cu", "Cu", "Cu", "Cu", "O"], "positions": [[-1.454, 2.518, 2.0], [-1.454, 5.035, 2.0], [-3.634, 6.294, 2.0], [0.727, 1.259, 2.0], [0.727, 3.776, 2.0], [2.907, 0.0, 2.0], [2.907, 2.518, 2.0], [2.907, 5.035, 2.0], [0.727, 6.294, 2.0], [5.087, 1.259, 2.0], [5.087, 3.776, 2.0], [7.267, 0.0, 2.0], [-0.727, 1.259, 4.056], [-0.727, 3.776, 4.056], [-2.907, 5.035, 4.056], [1.454, 0.0, 4.056], [1.454, 2.518, 4.056], [-0.727, 6.294, 4.056], [3.634, 1.259, 4.056], [3.634, 3.776, 4.056], [1.454, 5.035, 4.056], [5.814, 0.0, 4.056], [5.814, 2.518, 4.056], [3.634, 6.294, 4.056], [-0.002, -0.001, 6.108], [-0.002, 2.515, 6.113], [-2.178, 3.772, 6.108], [-2.178, 6.288, 6.112], [2.175, 1.258, 6.108], [-0.002, 5.031, 6.109], [4.36, -0.001, 6.112], [4.354, 2.517, 6.112], [2.178, 3.773, 6.109], [2.181, 6.296, 6.113], [6.541, 1.257, 6.108], [4.36, 5.034, 6.112], [-3.635, 6.297, 8.154], [0.722, 1.261, 8.172], [-1.449, 2.514, 8.172], [-1.45, 5.018, 8.176], [2.903, 0.002, 8.152], [0.721, 3.767, 8.171], [0.721, 6.286, 8.148], [5.091, 1.259, 8.154], [2.89, 2.512, 8.176], [2.903, 5.026, 8.148], [7.273, 0.011, 8.176], [5.091, 3.774, 8.152], [-2.921, 5.039, 10.191], [1.464, -0.024, 10.185], [-0.768, 1.187, 10.285], [-0.771, 3.839, 10.293], [-0.734, 6.303, 10.189], [1.53, 2.511, 10.293], [1.462, 5.05, 10.179], [5.797, -0.014, 10.188], [3.644, 1.249, 10.191], [3.645, 3.774, 10.189], [3.629, 6.272, 10.188], [5.787, 2.515, 10.185], [-0.001, 2.517, 11.377]], "held_atoms": [0, 1, 2, 3, 4, 5, 6, 7, 8, 9, 10, 11, 12, 13, 14, 15, 16, 17, 18, 19, 20, 21, 22, 23], "kicked_atoms": [60], "direction_of_the_kick": [0, 0, 1], "moves_of_over_0.2_Å_by_the_end_of_the_trial_at_5.02_eV": {"Cu 50": [0.08, 0.14, 0.12], "Cu 51": [0.09, -0.16, 0.14], "Cu 53": [-0.18, 0.0, 0.12], "O 60": [-0.02, 0.05, 2.59]}}, "run_times": ["r²SCAN relaxation in VASP (61 atoms): 1,377 s on 32 vCPUs (AMD EPYC).", "single point in VASP (r²SCAN), 6 runs (60 to 61 atoms): 208 to 1,209 s each on 32 vCPUs (AMD EPYC).", "single points of a free atom or molecule in VASP, in several spin states (r²SCAN) (1 atoms): 37 s on 16 vCPUs (AMD EPYC).", "a leg of a r²SCAN trajectory in VASP, 14 runs (61 atoms): 2,378 to 17,458 s each on 32 vCPUs (AMD EPYC, Intel Xeon).", "single points in VASP (r²SCAN, r²SCAN+rVV10, PBEsol, RPBE), 2 runs (60 to 61 atoms): 553 to 563 s each on 32 vCPUs (AMD EPYC).", "single points of a free atom or molecule in VASP, in several spin states (r²SCAN, r²SCAN+rVV10, PBEsol, RPBE) (1 atoms): 45 s on 16 vCPUs (AMD EPYC).", "r²SCAN single point in VASP, with Bader's charges by critic2 (61 atoms): 239 s on 32 vCPUs (AMD EPYC)."]}